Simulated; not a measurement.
{"formula": "Nb3PTe3", "space_group": "P6_3/m", "property": "relaxed structure and formation energy", "method": {"name": "r²SCAN", "program": "dft", "known_error": "On compounds other than oxides and halides in our tests, it missed measured formation enthalpies by 0.06 eV per atom and volumes by 1.6% on average. Its competing phases and elements may have used any of our builds. Put on one zero, their energies agreed within 0.13 meV per atom in nine of ten, but about one magnetic run in fifty ended in another state."}, "notes": ["A learned potential took the relaxation's first steps, and DFT finished it. No distortion of lower symmetry was looked for, except any that an order of spins or orbitals brings, so the crystal may be unstable against one.", "The values with spin–orbit coupling rest on a further run, with no atom moved. All the others leave it out.", "The hull is built from a list of measured and predicted phases of these elements, in the same method. Most of those were relaxed by a learned potential and then loosely by DFT, which in a few left the potential's cell as it was.", "In our tests the cohesive energies of 22 transition metals missed by 0.4 eV per atom on average, and a compound carries its elements' errors in proportion.", "The states at the Fermi level are averaged over about 0.1 eV.", "The formation energy is relative to bcc Nb, black P (measured enthalpies usually start from red P or else from white P, which lies higher) and trigonal Te.", "Our list of phases has no other structure of this formula, so none was compared."], "values": {"formation_energy_eV_per_atom": -0.707, "energy_above_hull_meV_per_atom": 43, "cohesive_energy_eV_per_atom": 4.92, "band_gap_eV": 0.0, "states_at_fermi_level_per_eV_per_atom": 0.39, "unenhanced_sommerfeld_coefficient_mJ_per_K2_per_mol_of_atoms": 0.92, "density_g_per_cm3": 6.91, "volume_Å3_per_atom": 23.77, "magnetic_order": "none", "formation_energy_with_spin_orbit_eV_per_atom": -0.703, "band_gap_with_spin_orbit_eV": 0.0, "states_at_fermi_level_with_spin_orbit_per_eV_per_atom": 0.39, "dimensions_of_bonding": 3, "is_polar": false, "nearest_neighbours_Å": {"Nb–P": 2.58, "Nb–Te": 2.75}, "neighbours": {"Nb": "2 P at 2.58 Å, 4 Te (1 at 2.75, 2 at 2.81 and 1 at 2.96 Å) and 6 Nb (2 at 3.24, 2 at 3.27 and 2 at 3.54 Å) [NbP₂Te₄ octahedron, angles 78 to 108°]", "P": "6 Nb at 2.58 Å", "Te": "4 Nb (1 at 2.75, 2 at 2.81 and 1 at 2.96 Å)"}, "lowest_mixture_of_other_formulas": [{"formula": "Nb4PTe4", "space_group": "Pbam", "share_of_atoms": 0.643, "formation_energy_eV_per_atom": -0.738, "structure_is_by_analogy": true}, {"formula": "NbTe2", "space_group": "P6_3/mmc", "share_of_atoms": 0.214, "formation_energy_eV_per_atom": -0.546, "structure_is_by_analogy": true}, {"formula": "NbP", "space_group": "I4_1md", "share_of_atoms": 0.143, "formation_energy_eV_per_atom": -1.107, "structure_is_from": "the Materials Project"}], "energy_above_that_mixture_meV_per_atom": 43}, "structure": {"cell": {"a": 10.415, "c": 3.543}, "sites": [["Nb", "6h", 0.5111, 0.137, 0.25], ["P", "2c", "1/3", "2/3", 0.25], ["Te", "6h", 0.3288, 0.2825, 0.25]], "relaxed_in": "r²SCAN", "before_relaxation": {"source": "a guess, made by putting other elements into another crystal's structure, and relaxing or resizing it with learned potentials", "space_group": "P6_3/m", "cell": {"a": 10.346, "c": 3.565}, "sites": [["Nb", "6h", 0.5117, 0.1362, 0.25], ["P", "2c", "1/3", "2/3", 0.25], ["Te", "6h", 0.3261, 0.2801, 0.25]]}}, "notes_on_the_results": {"notes": ["Through its 2 P and 4 Te, Nb shares faces with 2 Nb, edges with 4 Nb, and corners with 8 Nb (Nb–P/Te–Nb 124 to 137°).", "The NbTe₂ in the mixture lies 8 meV per atom below a measured form, which is in space group C2/m (COD 2310357).", "The relaxed crystal is itself among the listed phases, one built by analogy with a form of Nb₃AsTe₃.", "No lower state came from starting with parallel spins. The first, coarse run had moments, which died in the relaxation."]}, "run_times": {"relaxation_and_ground_state": ["The learned potential PET-MAD, first guess at the structure, which DFT may not use (14 atoms): 11 s on 4 vCPUs (AMD EPYC).", "r²SCAN single point, 2 runs (14 atoms): 12 s (160 k-points, light settings) and 31 s (63 k-points, spin-polarised) on 4 vCPUs.", "r²SCAN single point, 3 runs (14 atoms): from 8 s (160 k-points, spin-polarised, light settings) to 11 s (350 k-points) on 16 vCPUs (AMD EPYC), summing to 28 s.", "r²SCAN relaxation, 3 runs (14 atoms): from 15 s (350 k-points, 5 steps) to 24 s (176 k-points, spin-polarised, 6 steps) on 16 vCPUs (AMD EPYC), summing to 59 s.", "r²SCAN single point with band energies (14 atoms, 176 k-points, bands at 122 k-points): 20 s on 16 vCPUs (AMD EPYC).", "r²SCAN single point with density of states (14 atoms, 72 k-points, 576-point k-mesh for the density of states): 10 s on 16 vCPUs (AMD EPYC).", "r²SCAN+SOC single point with density of states (14 atoms, 72 k-points, 576-point k-mesh for the density of states): 30 s on 16 vCPUs (AMD EPYC).", "Together these used 43 vCPU-minutes."]}}